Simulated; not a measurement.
{"formula": "LaNbO4", "space_group": "C2/c", "property": "dielectric response", "method": {"name": "r²SCAN perturbation theory, at 0 K", "program": "dft", "known_error": "In our tests against measurements, in r²SCAN, electronic permittivities under 5, in transition metals' compounds, were typically 10% off (4 crystals), and static ones from 20 to 40 were 16% off (20, mostly measured at room temperature)."}, "notes": ["The indices and the reflectance, at normal incidence, hold well below the gap and above the vibrations, and the polarisability is by Clausius and Mossotti's relation. A single permittivity is a mean over directions, and the single index and the reflectance follow from the mean electronic permittivity. The principal indices are listed lowest first, and the birefringence is their spread.", "Tensors have x along a and y in the plane of a and b, and a Born tensor is that of the atom at its site's listed position, with a row for each direction of the field. An element's sites are numbered in the structure's order.", "The listed frequencies are harmonic, at Γ and transverse, with each degenerate set given once. Stability away from Γ wasn't calculated.", "The remaining notes are on the crystal's structure and ground state.", "In a wide-gap oxide of Ti, V, Nb, Ta, Mo or W, the gap in r²SCAN is typically 0 to 15% below the measured edge of absorption, by our tests."], "structure": {"cell": {"a": 7.4, "b": 11.562, "c": 5.24, "beta": 131.51}, "sites": [["La", "4e", 0, 0.1287, 0.25], ["Nb", "4e", 0, 0.6069, 0.25], ["O", "8f", 0.1496, 0.2949, 0.6601], ["O", "8f", 0.2385, 0.4665, 0.1791]], "relaxed_in": "r²SCAN", "starting_structure": "a measured one from the Crystallography Open Database"}, "values": {"static_permittivity": 23.7, "electronic_permittivity": 4.41, "ionic_permittivity": 19.3, "refractive_index": 2.1, "principal_refractive_indices": [2.059, 2.091, 2.151], "birefringence": 0.093, "reflectance_below_the_gap": 0.126, "electronic_polarisability_Å3_per_formula_unit": 10.7, "static_permittivity_tensor": [[33.7, 0, -11.7], [0, 13.9, 0], [-11.7, 0, 23.5]], "electronic_permittivity_tensor": [[4.53, 0, -0.12], [0, 4.24, 0], [-0.12, 0, 4.47]], "born_charges_e": [{"site": "La", "mean": 4.58, "tensor": [[4.79, 0, -0.01], [0, 4.33, 0], [0.45, 0, 4.62]]}, {"site": "Nb", "mean": 5.29, "tensor": [[5.48, 0, -0.42], [0, 5.0, 0], [-0.93, 0, 5.4]]}, {"site": "O1", "mean": -2.45, "tensor": [[-3.4, 1.05, 0.4], [0.97, -2.51, -0.62], [0.43, -0.56, -1.44]]}, {"site": "O2", "mean": -2.49, "tensor": [[-1.73, -0.1, -0.18], [-0.21, -2.16, -0.73], [-0.2, -0.74, -3.57]]}], "infrared_active_frequencies_cm-1": [92, 151, 159, 177, 199, 214, 258, 310, 343, 415, 494, 596, 621, 647, 789], "permittivity_that_each_adds": [9.77, 0.72, 1.6, 0.83, 1.09, 1.44, 0.06, 0.53, 0.51, 0.4, 0.03, 0.97, 0.56, 0.76, 0.03], "other_optical_frequencies_cm-1": [101, 110, 123, 161, 171, 195, 221, 277, 312, 321, 335, 385, 396, 411, 628, 666, 667, 803], "highest_polar_longitudinal_frequency_cm-1": 827}, "measured": ["The measured highest Raman-active phonon that isn't an LO mode is 803 cm⁻¹, at room temperature, by Raman spectroscopy, on a polycrystal (Kumar et al., arXiv:2307.00454, 2023).", "The measured static permittivity is 19.3, by microwave dielectric measurement, on a polycrystal (quoted by Zhou et al., Inorganic Chemistry Frontiers, 2021).", "A measured frequency includes anharmonicity, which a harmonic one leaves out, and a mode that the measurement doesn't see can lie higher.", "A static permittivity can change greatly with temperature where a phonon is soft.", "Measured: refractive index 2.105 (at 589 nm, middle principal value).", "Measured: refractive index 2.187 (fergusonite, single crystal, greatest principal value).", "Measured: static permittivity 19.3 (ceramic, at microwave frequency).", "Measured: static permittivity 19.3 (powder, microwave dielectric measurement).", "Measured: static permittivity 19.3 (microwave dielectric ceramic)."], "ground_state": {"method": "r²SCAN", "program": "dft", "energy_above_hull_meV_per_atom": 0, "magnetic_order": "none"}, "notes_on_the_results": {"notes": ["Of the 19.3 that the ions add to the mean permittivity, 9.77 comes from the vibration at 92 cm⁻¹ (kinetic energy 86% O) and 1.60 from that at 159 cm⁻¹ (79% O and 20% La). The polar vibrations' mean frequency, weighted by what each adds and taken over inverse squares, is 120 cm⁻¹.", "The lowest optical vibration's kinetic energy is 86% O, and the highest one's 97% O.", "The structure's symmetry forbids piezoelectricity."]}, "run_times": {"this_property": ["r²SCAN DFPT Γ-point phonons, permittivity and Born charges with their ground state (12 atoms, 60 k-points, 96-point k-mesh for the field's response in a reduced basis): 3.0 min on 16 vCPUs (AMD EPYC)."]}}